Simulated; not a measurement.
{"formula": "Ag3OF", "space_group": "C2/m", "property": "plasma frequency and Fermi velocity", "method": {"name": "r²SCAN", "program": "The DFT code and BoltzTraP2 26.3.1", "known_error": "In our tests on 28 metals, its plasma frequencies missed the measured ones by 13% in the median and were mostly too high, most of all in the magnets Fe and FeSn, at 1.7 and 2.6 times the measured."}, "notes": ["BoltzTraP2 interpolated the bands from 1024 irreducible k-points. The sums over the Fermi surface are at 300 K, without spin–orbit coupling. The plasma frequency is Drude's, unscreened. All electrons are taken to have one mean free path λ, which isn't calculated. Correlations that make electrons heavier are left out.", "The remaining notes are on the crystal's structure and ground state.", "r²SCAN puts Cu's and Ag's filled d levels too high, so such a compound's gap is typically 0.8 to 1.5 eV too narrow, and can close."], "caution": "Some of these results are doubtful; see the notes after them.", "structure": {"cell": {"a": 11.05, "b": 4.446, "c": 6.892, "beta": 118.45}, "sites": [["Ag", "4i", 0.0616, 0, 0.3443], ["Ag", "4i", 0.3257, 0, 0.3391], ["Ag", "4i", 0.3448, 0, 0.872], ["O", "4i", 0.4624, 0, 0.6941], ["F", "4i", 0.1736, 0, 0.9711]], "relaxed_in": "r²SCAN", "starting_structure": "a calculated one from the Alexandria database"}, "values": {"plasma_frequency_eV": 0.6, "rms_fermi_velocity_1e5_m_per_s": 1.77, "resistivity_times_mean_free_path_1e-16_ohm_m2": 289, "lowest_plasma_frequency_eV": 0.47, "highest_plasma_frequency_eV": 0.72, "resistivity_times_mean_free_path_along_best_axis_1e-16_ohm_m2": 211, "resistivity_times_mean_free_path_along_worst_axis_1e-16_ohm_m2": 378}, "ground_state": {"method": "r²SCAN", "program": "dft", "energy_above_hull_meV_per_atom": 62, "magnetic_order": "none"}, "notes_on_the_results": {"notes": ["The plasma frequency is 0.72 eV at 9° from c, 0.60 along b and 0.47 at 9° from the normal to the bc plane, with a root mean square of 0.60. On their own k-mesh, these sums have 0.066 states per eV and atom at the Fermi level.", "The resistivity times λ is 211 × 10⁻¹⁶ Ω m² at 9° from c, 335 along b and 378 at 9° from the normal to the bc plane, with a harmonic mean of 289.", "In this method it has few carriers, whose number rests on a slight overlap of the bands, so these figures are only rough."]}, "run_times": {"this_property": ["r²SCAN single point with band energies, 5 runs (10 atoms, 300 k-points): from 9 s (bands at 144 k-points) to 27 s (bands at 1,024 k-points) on 16 vCPUs (AMD EPYC), summing to 87 s.", "BoltzTraP2, band interpolation and Boltzmann transport, 3 runs (10 atoms, 3 bands): from 3 s (144 irreducible k-points) to 5 s (1,024 irreducible k-points) on 4 vCPUs (Intel Xeon), summing to 11 s.", "Together these used 24 vCPU-minutes."]}}